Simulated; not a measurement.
{"formula": "CaGa4", "space_group": "C2/m", "property": "dilute substitutional solute", "of": {"solute": "Zr"}, "method": {"name": "r²SCAN supercell, relaxed in a fixed cell and corrected for its strain", "program": "dft", "known_error": "In pure non-magnetic metals, plain r²SCAN missed 22 measured heats of solution by 0.13 eV on average and up to 0.5, 32 changes of volume by 0.6 Å³ and up to 3.8, with transition metals' the worst, and 18 bindings with a vacancy by 0.07 eV and up to 0.2, and all three heats at saturation were 0.3 to 0.7 eV too high; no compound was checked."}, "notes": ["One atom of Zr took the place of one of Ga or Ca in a supercell of 60 atoms that repeats every 10.7 Å, and the atoms were relaxed in the fixed cell. Each of three unlike sites was calculated.", "An element's sites are numbered in the order in which the structure lists them."], "structure": {"cell": {"a": 6.146, "b": 6.092, "c": 6.07, "beta": 119.13}, "sites": [["Ca", "2a", 0, 0, 0], ["Ga", "4h", 0, 0.2313, 0.5], ["Ga", "4i", 0.4049, 0, 0.7689]], "relaxed_in": "r²SCAN", "starting_structure": "a calculated one from the Materials Project"}, "values": {"replaces": "Ga", "site": ["Ga", "4h", 0, 0.2313, 0.5], "heat_of_solution_from_its_element_eV": 0.17, "chemical_potential_of_the_replaced_atom_for_that_heat_from_its_element_eV": -0.17, "heat_of_solution_at_saturation_eV": 1.8, "change_of_volume_Å3_per_solute_atom": 12.9}, "ground_state": {"method": "r²SCAN", "program": "dft", "energy_above_hull_meV_per_atom": 0, "magnetic_order": "none"}, "notes_on_the_results": {"notes": ["Its heat of solution on Ga1 is 0.17 eV, counted from ω-Zr (space group P6/mmm, lower in r²SCAN than its usual form). That is for the growth of the host that favours the solute most, with a chemical potential, counted from the element at 0 K, of −0.17 eV for Ga, in equilibrium with solid Ca₃Ga₈ from the Materials Project. The heat would be 0.18 eV on Ca and 1.25 eV on Ga2, in the growth that favours each. So those differences needn't be site preferences. The Zr prefers the site of Ga1 to that of Ca by 0.70 eV where the host is grown poorest in Ga, and the site of Ca to that of Ga1 by 0.15 eV where it is poorest in Ca. At saturation the heat on Ga1 is 1.80 eV, with chemical potentials, counted from the elements at 0 K, of −1.62 eV for Zr and −0.16 eV for Ga, in equilibrium with solid ZrGa₃ from the Materials Project and solid CaGa₂ from the Materials Project. The higher the heat at saturation, the less dissolves.", "With the Zr on Ga1, relaxing moves the nearest atoms: 7 Ga by between 0.12 Å inwards and 0.16 Å outwards. The Zr ends 0.13 Å off the site, and as nearest neighbours has 8 Ga at 2.65 to 3.03 Å. By the cell's stress and the host's bulk modulus, each atom of Zr would swell the crystal by 12.9 Å³, or 65% of a mean atom's volume. For the fixed cell's strain, 0.02 eV has been taken off its energy there. For a large misfit, larger cells changed the heats by up to 0.2 eV in our three tests, and may change them by more. The Zr has next to no moment.", "On Ca the Zr would change the volume by −9.1 Å³, has a moment of 0.55 μB, and has 16 Ga at 3.16 to 3.49 Å. On Ga2 it would change the volume by +14.9 Å³, ends 0.71 Å off the site, has next to no moment, and has 5 Ga at 2.61 to 2.82 Å.", "No site between the atoms was calculated. Each cell was relaxed again after the Zr had been pushed 0.3 Å off its place, so that no symmetry could hold it. That gained no more than 0.02 eV. A lower form may still have been missed. Zero-point motion and the entropy of vibrations are left out."]}, "run_times": {"this_property": ["Choice of a supercell: 3 s on 16 vCPUs (AMD EPYC).", "r²SCAN single point, 9 runs: from 9 s (5 atoms, 1,536 k-points) to 4.0 min (60 atoms, 128 k-points, spin-polarised) on 16 vCPUs (AMD EPYC), summing to 14 min.", "r²SCAN relaxation in a fixed cell, 10 runs (60 atoms, 16 k-points): from 27 s (4 steps) to 3.2 min (spin-polarised, 6 steps) on 16 vCPUs (AMD EPYC), summing to 12 min.", "Together these used 7.0 vCPU-hours.", "Its runs, timed or not, include those on the perfect crystal, but not any shared ones behind its elements' energies and its competing phases."]}}